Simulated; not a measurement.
{"formula": "Mg2HfO4", "space_group": "C2/m", "property": "quasiparticle band gap", "method": {"name": "G₀W₀ from r²SCAN, without phonons or spin–orbit coupling, but for the values that name the coupling", "program": "dft", "known_error": "In our tests on 47 oxides of early transition metals, G₀W₀ from r²SCAN was nearly always too wide: by 0.3 eV on average against ten band gaps, and by 1.2 against 37 edges of absorption. With Ti, V or Cr that is probably partly because our basis is incomplete."}, "notes": ["For the gap with spin–orbit coupling, each band edge is moved as the coupling moves it in r²SCAN.", "Excitons absorb light below this gap: by some tens of meV in a covalent semiconductor, by up to several tenths of an eV in an oxide, and by 1 to 4 eV where molecular ions or separate groups, such as NO₂⁻ or VO₄³⁻, hold them.", "The DFT code gives the quasiparticle levels, and our own scripts extrapolate them in plane waves and k-points and interpolate them onto a denser mesh of k-points."], "values": {"band_gap_eV": 6.55, "gap_type": "direct", "valence_top_at": "Γ", "conduction_bottom_at": "Γ", "least_direct_gap_eV": 6.55, "numerical_error_eV": 0.08, "quasiparticle_weight_at_valence_top": 0.79, "quasiparticle_weight_at_conduction_bottom": 0.85, "gap_between_the_same_states_in_r²SCAN_eV": 4.42, "gap_between_the_same_states_with_bare_exchange_eV": 13.8, "band_gap_with_spin_orbit_eV": 6.55, "least_direct_gap_with_spin_orbit_eV": 6.55}, "structure": {"cell": {"a": 10.979, "b": 3.302, "c": 5.133, "beta": 106.39}, "sites": [["Mg", "4i", 0.3538, 0, 0.4777], ["Hf", "2a", 0, 0, 0], ["O", "4i", 0.1628, 0, 0.3217], ["O", "4i", 0.4478, 0, 0.2057]], "relaxed_in": "r²SCAN", "starting_structure": "a calculated one from the Alexandria database"}, "ground_state": {"method": "r²SCAN", "program": "dft", "energy_above_hull_meV_per_atom": 90, "band_gap_eV": 4.42, "band_gap_with_spin_orbit_eV": 4.42, "magnetic_order": "none"}, "notes_on_the_results": {"notes": ["On 72 k-points, with the screening and the empty bands cut off at 100 eV, G₀W₀'s gap is an unconverged 5.94 eV. Extrapolating the mesh, from 48 and 72 points, changes that by 0.00 eV. Extrapolating the basis, by runs with harder PAW files and cutoffs of up to 400 eV on a coarser mesh, and by a remainder that is fitted to higher cutoffs in small cells, changes it by +0.61 eV. The numerical error is about ±0.08 eV, mostly from the basis.", "Spin–orbit coupling changes r²SCAN's gap by under 0.02 eV."]}, "run_times": {"this_property": ["G₀W₀@r²SCAN quasiparticle energies with their ground state, 5 runs (7 atoms): from 8 s (6 k-points, 238 bands, 100 eV screening cutoff) to 31 s (72 k-points, 238 bands, 100 eV screening cutoff) on 4 vCPUs (AMD EPYC), summing to 96 s.", "G₀W₀@r²SCAN quasiparticle energies with their ground state (7 atoms, 6 k-points, 1,656 bands, 400 eV screening cutoff): 22 s on 16 vCPUs (AMD EPYC).", "r²SCAN single point with band energies (7 atoms, 120 k-points, bands at 27 k-points): 7 s on 4 vCPUs (AMD EPYC).", "r²SCAN+SOC single point with band energies (7 atoms, 120 k-points, with a search for the band edges over many further k-points): 8 s on 16 vCPUs (AMD EPYC).", "Together these used 15 vCPU-minutes."]}}